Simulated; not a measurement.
{"material": "ZrO2 with Nd on 6.25% of the cation sites and compensating vacancies on 1.56% of the O sites, as a (111) film at 0% biaxial strain", "wanted": "its permittivity, stiffness and piezoelectric constants", "series": ["ZrO2 with 2 X on cation sites and 1 anion vacancy, in a cell of 32 formula units, as a (111) film at 0% strain: the element X changes", "Fluorite oxides with 2 Nd on cation sites and 1 anion vacancy, in a cell of 32 formula units, as a (111) film at 0% strain: the host changes", "ZrO2 with 2 Nd on cation sites and 1 anion vacancy, in a cell of 32 formula units, as a (111) film: the strain changes"], "method": "Plane-wave PAW DFT in our DFT code, at 0 K, in a neutral periodic cell of 32 formula units, Zr30Nd2O63, with a smooth cutoff centred at 570 eV (510 in HSE06). Structures were searched with the learned potential PET-MAD, and relaxed on the forces of r²SCAN+rVV10. The cations are in one fixed quasi-random arrangement. Vacancies and guest anions are on the lowest sites that a search of each stress-free phase found. The search for the tetragonal phase leans against forms in which Hf and Zr lose their eighth bond, so such a form can lie lower. The film is a bulk cell with no surfaces, whose plane is held at this strain from the same composition's stress-free polar phase (positive is tensile). It can stretch and shear out of that plane. The other phases are clamped to that plane, each in the lowest of the orientations that fit it best. One that wasn't found may last in an orientation that fits less well. The 4f shell of Nd is held in the core. Values in r²SCAN, PBEsol and LDA are each relaxed again in that functional, on its own lattice. Gaps are between the last filled and the first empty level on four k-points that include Γ, after a search for lower electronic states, and HSE06's are on the r²SCAN+rVV10 structures. Optical permittivities and Born charges are by perturbation theory, on k-points that our DFT code refines. The ions' harmonic response, the stiffness and the Berry phases are by finite differences on the k-point (¼, ¼, ¼).", "definitions": "Permittivities are relative and at fixed strain, stiffnesses are at fixed field, and piezoelectric constants are the proper ones. All are those of one domain, with no part from moving walls, hopping defects or a change of phase. Axes 1, 2 and 3 are x, y and z, which lie along or near each cell's a, b and c. In the polar phase a is the long axis, and c points along the polarisation as counted from the fluorite structure. The tetragonal phase has a cell like the fluorite's, and its fourfold axis is that of its largest shift, which is usually a. d33f is along the normal of the film, with the plane across it clamped. A mean is a third of the trace. Stiffnesses are the slopes of the stress in the strained state, and C13 is that of σ3. The effective polar frequency is that at which one vibration with all the Born charges' strength would give the ions' part of the permittivity. The shifts are means along axis 3, for a field or a strain along it, and linearity is tested only there. Coordinations are Hoppe's effective ones.", "known_errors": ["Mean errors of r²SCAN+rVV10 against measurements at room temperature, with marks that were set beforehand: monoclinic and polar fluorites' static permittivity, 17% on 4 values (mark 25%); bulk yttria-stabilised zirconia's static permittivity, 21% on 4 values (mark 20%) and 44% on 1 change with doping, which misses; doped tetragonal and cubic films' static permittivity, 41% on 6 values (mark 25%), which misses; yttria-stabilised zirconia's optical permittivity, 9% on 1 value (mark 10%).", "For HfO2 and its alloys alone, the sizes were off by these amounts: static permittivity −31 to +145% (8 values).", "For ZrO2 and its alloys alone, the sizes were off by these amounts: static permittivity −11 to +27% (6 values); optical permittivity +9% (1 value).", "Laboratories differ by up to about half on these permittivities. Stiffnesses, piezoelectric constants, strained films and uncompensated vacancies weren't checked against measurements.", "Against denser k-meshes, in one or two doped cells, the semilocal permittivities, stiffnesses and e33 moved by 0.2% at most, and the shears' e by under 2%, but the one k-point splits tetragonal HfO2's two equal principal values by up to 6%.", "In 16 polar cells VASP, along our DFT code's patterns of shifts, differed on average by 2.9% in the ions' part of ε33, 3.7% in e33 and 0.6% in C33.", "In 3 doped hafnias, the standard deviation between two or three quasi-random arrangements was 0 to 2% in the monoclinic phase's mean static permittivity, 1 to 5% in the polar one's, 18 to 39% in the tetragonal one's and 7 to 43% in e33.", "In 5 doped zirconias, the standard deviation between two or three quasi-random arrangements was 0 to 1% in the monoclinic phase's mean static permittivity, 1 to 10% in the polar one's, 2 to 7% in the tetragonal one's and 3 to 32% in e33."], "doubts": ["Some of these results are doubtful; see the notes after them."], "phases": {"polar orthorhombic (Pca2₁)": {"mean_static_permittivity": {"r²SCAN+rVV10": 25.9, "r²SCAN": 26.8, "PBEsol": 27.2, "LDA": 25.5}, "static_permittivity_normal_to_the_film": {"r²SCAN+rVV10": 25.8, "r²SCAN": 26.7, "PBEsol": 27.2, "LDA": 25.6}, "static_permittivity_11_22_33": {"r²SCAN+rVV10": [21.8, 27.0, 28.9], "r²SCAN": [22.3, 28.3, 29.7], "PBEsol": [22.9, 29.1, 29.7], "LDA": [21.5, 27.0, 28.2]}, "mean_optical_permittivity": {"r²SCAN+rVV10": 5.0, "r²SCAN": 4.98, "PBEsol": 5.45, "LDA": 5.43}, "e33_C_per_m2": {"r²SCAN+rVV10": -1.67, "r²SCAN": -1.45, "PBEsol": -1.53, "LDA": -1.8}, "e31_C_per_m2": {"r²SCAN+rVV10": -1.51, "r²SCAN": -1.76, "PBEsol": -1.34, "LDA": -0.94}, "e32_C_per_m2": {"r²SCAN+rVV10": -1.9, "r²SCAN": -1.85, "PBEsol": -1.74, "LDA": -1.69}, "e15_C_per_m2": {"r²SCAN+rVV10": -0.24, "r²SCAN": -0.3, "PBEsol": -0.23, "LDA": -0.13}, "e24_C_per_m2": {"r²SCAN+rVV10": 0.71, "r²SCAN": 0.7, "PBEsol": 0.76, "LDA": 0.78}, "d33f_pm_per_V": {"r²SCAN+rVV10": -3.03, "r²SCAN": -3.11, "PBEsol": -2.58, "LDA": -2.15}, "C11_C22_C33_GPa": {"r²SCAN+rVV10": [347, 361, 356], "r²SCAN": [326, 361, 360], "PBEsol": [338, 352, 347], "LDA": [373, 370, 358]}, "C23_C13_C12_GPa": {"r²SCAN+rVV10": [120, 108, 137], "r²SCAN": [120, 100, 127], "PBEsol": [120, 109, 137], "LDA": [128, 127, 156]}, "C44_C55_C66_GPa": {"r²SCAN+rVV10": [81, 76, 108], "r²SCAN": [80, 70, 103], "PBEsol": [76, 71, 103], "LDA": [80, 80, 111]}, "gap_eV": {"r²SCAN+rVV10": 3.75, "r²SCAN": 3.8, "PBEsol": 3.33, "LDA": 3.3, "HSE06": 4.82}, "lattice_constants_A": {"r²SCAN+rVV10": [5.29, 5.085, 5.127], "r²SCAN": [5.306, 5.098, 5.142], "PBEsol": [5.274, 5.076, 5.115], "LDA": [5.228, 5.04, 5.075]}, "what_explains_them_in_r²SCAN+rVV10": {"volume_per_cation_site_A3": 34.48, "density_g_per_cm3": 6.07, "by_element": {"Nd": {"coordination": 6.5, "bond_A": 2.351, "bader_charge_e": 2.2, "mean_born_charge_e": 4.18, "shift_against_O_pm_per_MV_per_cm": 1.27, "shift_against_O_pm_per_percent_of_strain": -2.3}, "Zr": {"coordination": 6.6, "bond_A": 2.144, "bader_charge_e": 2.68, "mean_born_charge_e": 5.35, "shift_against_O_pm_per_MV_per_cm": 1.01, "shift_against_O_pm_per_percent_of_strain": -1.18}, "O": {"coordination": 3.3, "bond_A": 2.149, "bader_charge_e": -1.35, "mean_born_charge_e": -2.68}}, "mean_stress_in_the_plane_GPa": 0.1, "anions'_mean_polar_shift_A": 0.272, "vacancies'_and_guest_anions'_sites": [{"what": "anion vacancy", "bonded_sites": ["Nd", "Zr", "Zr"], "nearest_dopant_A": 2.0}], "effective_polar_frequency_per_cm": 293, "ions'_part_of_the_permittivity_33": {"linear": 23.9, "between fields of ±1 MV/cm": 24.0}, "with_the_ions_clamped": {"e33_C_per_m2": 0.61, "C33_GPa": 411}, "ions'_part_of_e33_C_per_m2": {"linear": -2.28, "between strains of ±0.5%": -2.28}}}, "tetragonal (P4₂/nmc)": {"orientation": "It has its fourfold axis at about 55° to the film's normal.", "mean_static_permittivity": {"r²SCAN+rVV10": 43.8, "r²SCAN": 43.4, "PBEsol": 46.2, "LDA": 38.9}, "static_permittivity_normal_to_the_film": {"r²SCAN+rVV10": 45.7, "r²SCAN": 44.3, "PBEsol": 47.4, "LDA": 38.1}, "static_permittivity's_principal_values": {"r²SCAN+rVV10": [23.3, 41.7, 66.4], "r²SCAN": [23.0, 45.6, 61.7], "PBEsol": [25.2, 44.0, 69.4], "LDA": [28.0, 33.9, 54.8]}, "mean_optical_permittivity": {"r²SCAN+rVV10": 5.03, "r²SCAN": 5.01, "PBEsol": 5.49, "LDA": 5.52}, "gap_eV": {"r²SCAN+rVV10": 4.4, "r²SCAN": 4.42, "PBEsol": 3.89, "LDA": 3.93, "HSE06": 5.53}, "lattice_constants_A": {"r²SCAN+rVV10": [5.203, 5.114, 5.141], "r²SCAN": [5.222, 5.126, 5.152], "PBEsol": [5.182, 5.102, 5.128], "LDA": [5.118, 5.057, 5.088]}, "share_of_Hf_and_Zr_with_eight_bonds_of_those_that_vacancies_allow": {"r²SCAN+rVV10": 0.69, "r²SCAN": 0.61, "PBEsol": 0.69, "LDA": 0.95}, "what_explains_them_in_r²SCAN+rVV10": {"angles_deg": [89.4, 90.8, 90.7], "volume_per_cation_site_A3": 34.19, "density_g_per_cm3": 6.122, "by_element": {"Nd": {"coordination": 7.9, "bond_A": 2.398, "bader_charge_e": 2.22, "mean_born_charge_e": 4.13, "shift_against_O_pm_per_MV_per_cm": 1.54}, "Zr": {"coordination": 6.6, "bond_A": 2.15, "bader_charge_e": 2.69, "mean_born_charge_e": 5.41, "shift_against_O_pm_per_MV_per_cm": 1.78}, "O": {"coordination": 3.4, "bond_A": 2.161, "bader_charge_e": -1.35, "mean_born_charge_e": -2.71}}, "mean_stress_in_the_plane_GPa": 0.3, "anions'_mean_tetragonal_shift_along_a_b_c_A": [0.22, 0.04, 0.1], "vacancies'_and_guest_anions'_sites": [{"what": "anion vacancy", "bonded_sites": ["Zr", "Zr", "Zr", "Zr"], "nearest_dopant_A": 4.4}], "effective_polar_frequency_per_cm": 216, "ions'_part_of_the_permittivity_33": {"linear": 42.1, "between fields of ±1 MV/cm": 43.1}}}, "monoclinic (P2₁/c)": {"orientation": "It has its long axis (when stress-free) at about 55° to the film's normal, its twofold axis at about 55° to the film's normal and the normal within its obtuse angle.", "mean_static_permittivity": {"r²SCAN+rVV10": 22.4, "r²SCAN": 22.6, "PBEsol": 22.8, "LDA": 21.5}, "static_permittivity_normal_to_the_film": {"r²SCAN+rVV10": 24.1, "r²SCAN": 24.3, "PBEsol": 24.3, "LDA": 22.8}, "static_permittivity's_principal_values": {"r²SCAN+rVV10": [20.3, 21.6, 25.2], "r²SCAN": [20.4, 22.2, 25.1], "PBEsol": [20.8, 22.4, 25.0], "LDA": [20.0, 21.0, 23.5]}, "mean_optical_permittivity": {"r²SCAN+rVV10": 5.04, "r²SCAN": 5.01, "PBEsol": 5.49, "LDA": 5.48}, "gap_eV": {"r²SCAN+rVV10": 3.76, "r²SCAN": 3.86, "PBEsol": 3.35, "LDA": 3.28, "HSE06": 4.82}, "lattice_constants_A": {"r²SCAN+rVV10": [5.102, 5.312, 4.971], "r²SCAN": [5.124, 5.324, 4.981], "PBEsol": [5.09, 5.305, 4.953], "LDA": [5.038, 5.268, 4.92]}, "what_explains_them_in_r²SCAN+rVV10": {"angles_deg": [89.1, 94.0, 89.6], "volume_per_cation_site_A3": 33.59, "density_g_per_cm3": 6.23, "by_element": {"Nd": {"coordination": 6.2, "bond_A": 2.327, "bader_charge_e": 2.18, "mean_born_charge_e": 4.18, "shift_against_O_pm_per_MV_per_cm": 0.67}, "Zr": {"coordination": 6.5, "bond_A": 2.129, "bader_charge_e": 2.67, "mean_born_charge_e": 5.3, "shift_against_O_pm_per_MV_per_cm": 0.59}, "O": {"coordination": 3.3, "bond_A": 2.13, "bader_charge_e": -1.34, "mean_born_charge_e": -2.66}}, "mean_stress_in_the_plane_GPa": -7.1, "vacancies'_and_guest_anions'_sites": [{"what": "anion vacancy", "bonded_sites": ["Nd", "Zr", "Zr"], "nearest_dopant_A": 2.1}], "effective_polar_frequency_per_cm": 326, "ions'_part_of_the_permittivity_33": {"linear": 17.0, "between fields of ±1 MV/cm": 17.0}}}}, "r²SCAN+rVV10_structure_of_the_polar_phase": {"cell_A": [[10.58, 0.004, 0.011], [-0.01, 10.171, 0.011], [-0.01, 0.004, 10.253]], "fractional_positions": {"Nd": "0.9918 0.9980 0.9947; 0.7575 0.4992 0.7473", "Zr": "0.9852 0.9910 0.5010; 0.0193 0.7534 0.7463; 0.0188 0.7571 0.2487; 0.9869 0.4899 0.9999; 0.9852 0.4904 0.4973; 0.0132 0.2594 0.7494; 0.0167 0.2620 0.2531; 0.7632 0.9855 0.7446; 0.7669 0.9951 0.2548; 0.7397 0.7679 0.0179; 0.7366 0.7606 0.4948; 0.7660 0.4909 0.2495; 0.7337 0.2573 0.0021; 0.7349 0.2549 0.4985; 0.4850 0.9920 0.9977; 0.4835 0.9939 0.4967; 0.4972 0.7626 0.7403; 0.5138 0.7580 0.2479; 0.4866 0.4891 0.0052; 0.4877 0.4874 0.5044; 0.5141 0.2526 0.7516; 0.5156 0.2583 0.2511; 0.2594 0.9921 0.7504; 0.2657 0.9924 0.2486; 0.2376 0.7544 0.9993; 0.2341 0.7577 0.4970; 0.2674 0.4866 0.7501; 0.2683 0.4914 0.2537; 0.2341 0.2622 0.0054; 0.2345 0.2564 0.5005", "O": "0.8542 0.8415 0.8679; 0.8848 0.8509 0.6227; 0.8680 0.8574 0.3759; 0.8777 0.8497 0.1331; 0.9444 0.5896 0.8202; 0.8261 0.5952 0.5501; 0.9368 0.5871 0.3094; 0.8110 0.5863 0.0526; 0.8717 0.3424 0.8793; 0.8847 0.3544 0.6213; 0.8647 0.3571 0.3749; 0.8849 0.3611 0.1280; 0.9265 0.0862 0.7929; 0.8108 0.0819 0.5607; 0.9341 0.0927 0.3219; 0.8089 0.0969 0.0824; 0.6130 0.8592 0.8738; 0.6286 0.8877 0.6233; 0.6136 0.8911 0.3746; 0.6327 0.9005 0.1268; 0.5872 0.6429 0.5973; 0.6853 0.6621 0.3165; 0.5726 0.6569 0.0725; 0.6094 0.3817 0.8802; 0.6276 0.3779 0.6194; 0.6176 0.3956 0.3737; 0.6344 0.3922 0.1268; 0.6760 0.1427 0.8303; 0.5675 0.1505 0.5755; 0.6790 0.1588 0.3240; 0.5609 0.1594 0.0733; 0.3623 0.8571 0.8712; 0.3798 0.8591 0.6185; 0.3641 0.8564 0.3705; 0.3896 0.8568 0.1202; 0.4543 0.5901 0.8271; 0.3299 0.5979 0.5797; 0.4361 0.5937 0.3294; 0.3231 0.5922 0.0768; 0.3649 0.3568 0.8757; 0.3845 0.3547 0.6260; 0.3683 0.3575 0.3780; 0.3835 0.3557 0.1281; 0.4295 0.0863 0.8198; 0.3163 0.0923 0.5735; 0.4323 0.0921 0.3225; 0.3169 0.0887 0.0692; 0.1223 0.8790 0.8644; 0.1345 0.8930 0.6195; 0.1151 0.8930 0.3737; 0.1446 0.8838 0.1285; 0.1938 0.6516 0.8212; 0.0743 0.6547 0.5700; 0.1843 0.6568 0.3232; 0.0664 0.6607 0.0671; 0.1183 0.3908 0.8765; 0.1365 0.3925 0.6268; 0.1185 0.3937 0.3765; 0.1372 0.4047 0.1275; 0.1733 0.1502 0.8326; 0.0671 0.1600 0.5690; 0.1852 0.1587 0.3237; 0.0741 0.1766 0.0835"}}, "notes_on_the_results": {"doubts": ["In r²SCAN+rVV10, r²SCAN and PBEsol the tetragonal cell has distorted with the cell's own period, and only 61 to 69% of the Hf and Zr that could have eight bonds keep them. That can halve its permittivity. The other methods are in a less distorted form."]}, "run_times": ["one phase's search with PET-MAD, and its r²SCAN+rVV10 relaxations in our DFT code, 6 runs (95 atoms): 711 to 2,931 s each on 8 vCPUs (AMD EPYC).", "one phase's r²SCAN+rVV10 relaxations in our DFT code as a clamped film, with starts and steps from PET-MAD, 3 runs (95 atoms): 121 to 527 s each on 8 vCPUs (AMD EPYC, Intel Xeon).", "r²SCAN+rVV10 relaxations and responses to fields and strains, for 3 phases, in our DFT code (95 atoms): 2,436 s on 16 vCPUs (AMD EPYC).", "the phases relaxed again in r²SCAN, in our DFT code, with steps from PET-MAD (95 atoms): 185 s on 8 vCPUs (AMD EPYC).", "r²SCAN relaxations and responses to fields and strains, for 3 phases, in our DFT code (95 atoms): 1,439 s on 16 vCPUs (AMD EPYC).", "the phases relaxed again in PBEsol, in our DFT code, with steps from PET-MAD (95 atoms): 599 s on 8 vCPUs (Intel Xeon).", "PBEsol relaxations and responses to fields and strains, for 3 phases, in our DFT code (95 atoms): 1,681 s on 16 vCPUs (Intel Xeon).", "the phases relaxed again in LDA, in our DFT code, with steps from PET-MAD (95 atoms): 172 s on 8 vCPUs (AMD EPYC).", "LDA relaxations and responses to fields and strains, for 3 phases, in our DFT code (95 atoms): 1,032 s on 16 vCPUs (AMD EPYC).", "HSE06 single points in our DFT code, with a search for lower electronic states (95 atoms): 26 s on one H100."]}